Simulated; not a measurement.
{"formula": "CaYAuTe3", "space_group": "P2_1/m", "property": "large polarons", "method": {"name": "r²SCAN+rVV10, by Fröhlich's model and Feynman's solution of it, from the band masses, the Born charges and the vibrations at Γ, with the response to a field in r²SCAN", "program": "dft", "known_error": "In our tests on six simple semiconductors and halides, the electrons' coupling lay within 20% of the value that follows from measurements in five (listed by Devreese, arXiv:cond-mat/0004497) and was half of it in CuCl (whose measured phonon we took from memory), and holes, edges of d or f bands and compounds of Pb, Bi or Po weren't tested."}, "notes": ["Spin–orbit coupling is left out. Where an edge is made of the levels of Au or Te, other than s levels, it can change that carrier's mass severalfold, and the other values change with the mass.", "Masses are in electron masses, at the polar phonons' energy from each band edge, and α is the Fröhlich coupling. The model leaves out short-range forces, which can trap a carrier whatever its α.", "Here k is in the reciprocal vectors of the cell that is given.", "The remaining notes are on the crystal's structure and ground state.", "Without spin–orbit coupling, a narrow gap in r²SCAN+rVV10 of a compound of Sb, Te, Hg or Tl can be too wide as well as too narrow."], "caution": "Some of these results are doubtful; see the notes after them.", "values": {"electron_frohlich_coupling": null, "electron_polaron_binding_meV": null, "electron_polaron_mass_m_e": null, "hole_frohlich_coupling": null, "hole_polaron_binding_meV": null, "hole_polaron_mass_m_e": null, "mean_longitudinal_polar_phonon_meV": null}, "structure": {"cell": {"a": 8.352, "b": 4.255, "c": 10.148, "beta": 103.1}, "sites": [["Ca", "2e", 0.209, 0.25, 0.2808], ["Y", "2e", 0.6814, 0.25, 0.1737], ["Au", "2e", 0.0927, 0.25, 0.586], ["Te", "2e", 0.0659, 0.25, 0.8524], ["Te", "2e", 0.5881, 0.25, 0.8557], ["Te", "2e", 0.7128, 0.25, 0.4776]], "relaxed_in": "r²SCAN+rVV10", "starting_structure": "a calculated one from the Open Quantum Materials Database"}, "ground_state": {"method": "r²SCAN+rVV10", "program": "dft", "energy_above_hull_meV_per_atom": 32, "magnetic_order": "none"}, "notes_on_the_results": {"notes": ["A polar vibration is so soft that the coupling depends on small errors in the forces. The lowest polar one lies at 17 cm⁻¹, and its kinetic energy is 67% Au and 23% Te. Adding (2.5 meV)² to the square of each vibration's energy changes the coupling by more than our limit of 8%.", "ε∞ is 9.73 and ε₀ is 19.3, and 1/ε∞ − 1/ε₀, as a mean over directions, is 0.0506. The longitudinal polar modes that screen most lie between 5 and 25 meV. One mean stands for them only roughly. Of all this, only ε∞ counts as a value.", "Electrons, at the zone-boundary point k = (0, 0, 0.5): the conductivity mass is 0.36, and α uses ⟨√m⟩² = 0.45. Summed over the polar modes, α is 1.00, and with a mean phonon of 18 meV the length √(ħ/2mω) is 21.9 Å. The polaron is bound by 17.7 meV, and its mass is 0.46. With the band's anisotropy, the coupling is taken to add to the polaron's mass as α = 1.31 would in a round band. By direction and band, the masses run from about 0.19 to 2.8 or more, so one mass stands for them only roughly. None of these numbers for the electrons counts as a value, since they rest on that soft vibration.", "Holes, at Γ: the conductivity mass is 0.27, and α uses ⟨√m⟩² = 0.42. Summed over the polar modes, α is 0.94, and with a mean phonon of 18 meV the length √(ħ/2mω) is 22.7 Å. The polaron is bound by 17.0 meV, and its mass is 0.35. With the band's anisotropy, the coupling is taken to add to the polaron's mass as α = 1.50 would in a round band. By direction and band, the masses run from about 0.10 to 1.9 or more, so one mass stands for them only roughly. None of these numbers for the holes counts as a value, since they rest on that soft vibration.", "The lowest vibration at Γ, at 17 cm⁻¹, is too near zero to tell whether the crystal would distort.", "With so narrow a calculated gap, ε∞ and a light band's mass can be far off, and the polarons' values with them."]}, "run_times": {"this_property": ["r²SCAN+rVV10 finite-difference Γ-point phonons with their ground state (12 atoms, 120 k-points): 5.9 min on 16 vCPUs (Intel Xeon).", "r²SCAN DFPT permittivity and Born charges with their ground state (12 atoms, 120 k-points, further k-points of its own for the field's response): 2.7 min on 16 vCPUs (AMD EPYC).", "r²SCAN+rVV10 single point with band energies, 2 runs (12 atoms, 60 k-points, bands at 105 k-points): 17 to 29 s each on 16 vCPUs (Intel Xeon).", "Together these used 2.5 vCPU-hours."]}}